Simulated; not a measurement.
{"formula": "La2CoGa", "space_group": "P2_1/m", "property": "orbital make-up of the electronic states", "method": {"name": "r²SCAN, with Löwdin's projections of the states", "program": "our DFT code", "known_error": "In our tests on 61 crystals, our DFT code and VASP agreed within 0.05 eV on a centre and 1 point on a share nine times in ten, but another choice of orbitals often changes a share by 10 to 60% of itself, and typically moves a centre by 0.1 eV, or by 0.3 for an early metal's d and 0.7 for a metal's p."}, "notes": ["Our DFT code projects the states on free atoms' orbitals, made orthogonal by Löwdin's method, and our own script averages over energy, so counts and shares are approximate.", "A shell's centre is the mean energy of the middle 80% of its filled states, over all its element's atoms, and its marks are the means around their 10% and 90% points. Its count includes its share of the bonds, so a formally empty shell has one too.", "Energies are from the Fermi level, and states are counted down to −12 eV, or −17 for La 5d, Ga 4s and Ga 4p. A shell may have gaps between its marks, so its centre is a mean and needn't be a level. Weight in a distant band can pull a mark far out, and the centre too.", "Densities of states are of both spins, and are converged to about 5%, except beside narrow peaks and in dips. Those at the Fermi level are averaged over about 0.1 eV, so beside a steep edge they take in its tail.", "The rest of the states lies in shells that aren't named, such as most elements' outer s, or in no orbital, as between the atoms. Most metals' empty p shells aren't projected on, so their neighbours' counts and shares take in part of that weight.", "The d shell of La is wide enough to take in part of the neighbours' states, so its weight in the filled states and at the Fermi level can be too high.", "The f shell of La is empty in the free atom, so its count is mixed in from other states, and its weight in the filled states and at the Fermi level depends much on the projection.", "The remaining notes are on the crystal's structure and ground state.", "r²SCAN puts the magnetic metals Cr, Fe and Co too low in energy beside many of their compounds, so one that has been made can seem unstable, most of all where that element is among its competing phases.", "A non-collinear magnetic order, of which none was calculated, may be lower.", "r²SCAN can give a metal moments that are too large, or that the real one lacks, and can choose the wrong order."], "structure": {"cell": {"a": 6.252, "b": 3.753, "c": 9.106, "beta": 107.93}, "sites": [["La", "2e", 0.2044, 0.25, 0.4113], ["La", "2e", 0.7281, 0.25, 0.9427], ["Co", "2e", 0.1167, 0.25, 0.7903], ["Ga", "2e", 0.6681, 0.25, 0.2828]], "relaxed_in": "r²SCAN", "starting_structure": "a guess, made by putting other elements into a known structure and scaling its cell"}, "values": {"filled_shells": {"La 5d": {"electrons_per_atom": 2.3, "centre_eV": -1.57, "lower_mark_eV": -4.5, "upper_mark_eV": -0.3}, "La 4f": {"electrons_per_atom": 0.2, "centre_eV": -1.19, "lower_mark_eV": -3.0, "upper_mark_eV": -0.2}, "Co 3d": {"electrons_per_atom": 7.8, "centre_eV": -2.0, "lower_mark_eV": -3.0, "upper_mark_eV": -0.9}, "Ga 4s": {"electrons_per_atom": 1.3, "centre_eV": -6.2, "lower_mark_eV": -7.0, "upper_mark_eV": -3.1}, "Ga 4p": {"electrons_per_atom": 2.2, "centre_eV": -1.8, "lower_mark_eV": -3.7, "upper_mark_eV": -0.4}}, "states_at_the_fermi_level_per_eV_per_atom": 0.89, "mean_states_per_eV_per_atom_in_ranges_from_the_fermi_level": {"−1.5 to 0 eV": 1.11, "−0.3 to 0 eV": 0.8, "0 to 0.3 eV": 1.04, "0 to 1.5 eV": 1.11}, "shares_at_the_fermi_level_percent": {"La 5d": 52, "Co 3d": 16, "Ga 4p": 14, "La 4f": 6, "Ga 4s": 1, "the rest": 11}, "states_at_the_fermi_level_per_eV_per_atom_of_its_element": {"La 5d": 0.93, "La 4f": 0.11, "Co 3d": 0.56, "Ga 4s": 0.045, "Ga 4p": 0.51}}, "ground_state": {"method": "r²SCAN", "program": "our DFT code", "energy_above_hull_meV_per_atom": 138, "magnetic_order": "antiferromagnetic"}, "notes_on_the_results": {"notes": ["Within 1.5 eV of the Fermi level the density of states, per eV and atom and averaged over about 0.1 eV, is highest (1.66) at the lower end of that range. Within 1.5 eV of the Fermi level it is lowest (0.73) at −0.45 eV."]}, "run_times": {"this_property": ["Our DFT code, r²SCAN single point with density of states (16 atoms, 120 k-points, 864-point k-mesh for the density of states, spin-polarised): 6.2 min on 16 vCPUs (AMD EPYC)."]}}